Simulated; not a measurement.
{"formula": "PaCuP2", "space_group": "I4/mmm", "property": "band gap", "method": {"name": "HSE06, without phonons or spin–orbit coupling", "program": "dft", "known_error": "In our tests HSE06 closed several narrow gaps, of up to 0.3 eV, and an optical one of 0.75 eV. A zero can also be false where the real crystal has a lower symmetry."}, "notes": ["The remaining notes are on the crystal's structure and ground state.", "Few compounds of Pa have been made, so a missing competing phase is likelier than usual.", "DFT can miss strong correlation in the 5f bands of protactinium, so the real states at the Fermi level may be quite different."], "values": {"band_gap_eV": 0.0, "band_gap_with_spin_orbit_eV": null}, "structure": {"cell": {"a": 3.862, "c": 18.164}, "sites": [["Pa", "4e", 0, 0, 0.1083], ["Cu", "4d", 0, 0.5, 0.25], ["P", "4c", 0, 0.5, 0], ["P", "4e", 0, 0, 0.3294]], "relaxed_in": "r²SCAN", "starting_structure": "a calculated one from the Open Quantum Materials Database"}, "ground_state": {"method": "r²SCAN", "program": "dft", "energy_above_hull_meV_per_atom": 42, "band_gap_eV": 0.0, "band_gap_with_spin_orbit_eV": 0.0, "magnetic_order": "none"}, "notes_on_the_results": {"notes": ["HSE06 with spin–orbit coupling wasn't run, since so plain a metal would have no gap with it either."]}, "run_times": {"this_property": ["HSE06 single point with band energies (8 atoms, 147 k-points, bands at 7 k-points): 3.3 min on 16 vCPUs (Intel Xeon)."]}}